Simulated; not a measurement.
{"formula": "Cu2CoSnS4", "space_group": "I-42m", "property": "infrared spectrum", "method": {"name": "r²SCAN, from the harmonic vibrations at Γ and the Born charges, with those charges from Berry phases, and with the electronic permittivity in PBEsol+U (U = 3.32 eV on Co)", "program": "dft", "known_error": "In our tests of r²SCAN on 200 measured infrared and Raman lines of 41 crystals, half of the frequencies were within 1.6% and nine in ten within 7%, soft ones worst, but no intensity was compared with a measurement; none of those tests was on a magnet."}, "notes": ["By symmetry, the optical modes are 2A1 + 2B1, seen in Raman spectra alone; 4B2 + 6E, seen in both Raman and infrared spectra; and A2, seen in neither.", "Only a few kinds of bond are examined in naming a mode's motion, so it may also stretch others.", "The magnetic order has less symmetry than the atoms, and the modes are averaged over its domains, so any splitting that it causes is left out.", "The lines are at their harmonic, transverse frequencies. Stability away from Γ wasn't calculated. Intensities are areas, averaged over directions and for a mole of the formula as it's written. A relative one has the largest as 100, and is null where symmetry forbids the line. Brackets give the direction of the field that is absorbed. Only the main shares of the kinetic energy are given.", "The values leave out spin–orbit coupling.", "The remaining notes are on the crystal's structure and ground state.", "r²SCAN can choose the wrong magnetic order, or give one to a crystal that really has none."], "caution": "Some of these results are doubtful; see the notes after them.", "values": {"infrared_active_lines": 10, "strongest_line_cm-1": 329, "its_intensity_km_per_mol": 508, "total_intensity_km_per_mol": 1289, "highest_polar_longitudinal_frequency_cm-1": 345, "lines": [{"frequency_cm-1": 83, "symmetry": "E (⊥ c)", "relative_intensity": 1, "raman_active": true, "kinetic_energy": "Cu 48%, Sn 27%, S 16%"}, {"frequency_cm-1": 89, "symmetry": "B1", "relative_intensity": null, "raman_active": true, "kinetic_energy": "Cu 91%"}, {"frequency_cm-1": 109, "symmetry": "E (⊥ c)", "relative_intensity": 1, "raman_active": true, "kinetic_energy": "Cu 63%"}, {"frequency_cm-1": 111, "symmetry": "B2 (∥ c)", "relative_intensity": 2, "raman_active": true, "kinetic_energy": "Sn 48%, Co 33%, S 17%"}, {"frequency_cm-1": 158, "symmetry": "B2 (∥ c)", "relative_intensity": 0, "raman_active": true, "kinetic_energy": "Cu 68%, Co 17%", "motion": "stretches Cu–S"}, {"frequency_cm-1": 168, "symmetry": "E (⊥ c)", "relative_intensity": 3, "raman_active": true, "kinetic_energy": "Co 38%, Cu 35%, Sn 20%"}, {"frequency_cm-1": 253, "symmetry": "E (⊥ c)", "relative_intensity": 55, "raman_active": true, "kinetic_energy": "S 73%, Cu 22%", "motion": "stretches Cu–S"}, {"frequency_cm-1": 282, "symmetry": "A2", "relative_intensity": null, "raman_active": false, "kinetic_energy": "S 100%", "motion": "stretches Cu–S"}, {"frequency_cm-1": 288, "symmetry": "A1", "relative_intensity": null, "raman_active": true, "kinetic_energy": "S 100%", "motion": "stretches Co–S"}, {"frequency_cm-1": 305, "symmetry": "B1", "relative_intensity": null, "raman_active": true, "kinetic_energy": "S 91%", "motion": "stretches Cu–S"}, {"frequency_cm-1": 306, "symmetry": "E (⊥ c)", "relative_intensity": 39, "raman_active": true, "kinetic_energy": "S 78%, Co 19%", "motion": "stretches Co–S"}, {"frequency_cm-1": 312, "symmetry": "B2 (∥ c)", "relative_intensity": 42, "raman_active": true, "kinetic_energy": "S 59%, Co 32%", "motion": "stretches Co–S"}, {"frequency_cm-1": 316, "symmetry": "A1", "relative_intensity": null, "raman_active": true, "kinetic_energy": "S 100%"}, {"frequency_cm-1": 329, "symmetry": "E (⊥ c)", "relative_intensity": 100, "raman_active": true, "kinetic_energy": "S 83%, Sn 16%"}, {"frequency_cm-1": 343, "symmetry": "B2 (∥ c)", "relative_intensity": 9, "raman_active": true, "kinetic_energy": "S 86%"}]}, "structure": {"cell": {"a": 5.382, "c": 10.712}, "sites": [["Cu", "4d", 0, 0.5, 0.25], ["Co", "2a", 0, 0, 0], ["Sn", "2b", 0, 0, 0.5], ["S", "8i", 0.2369, 0.2369, 0.1315]], "relaxed_in": "r²SCAN", "starting_structure": "a measured one from the Crystallography Open Database"}, "ground_state": {"method": "r²SCAN", "program": "dft", "energy_above_hull_meV_per_atom": 0, "magnetic_order": "antiferromagnetic"}, "notes_on_the_results": {"notes": ["HSE06 gave no electronic permittivity. The response to a field didn't converge with the k-points of our usual mesh, and no finer one was run. So PBEsol stood in for HSE06, with a U of 3.32 eV on Co. In our tests PBEsol+U's value was 8 to 34% above HSE06's in seven magnets, and 81% in one with a narrow gap, so it doesn't compare well with another crystal's in HSE06.", "The Born charges, as means over directions and each element's atoms, are 0.62 for Cu, 1.33 for Co, 3.24 for Sn and −1.45 for S. A line's dipole needn't follow from the mean Born charges, since their principal values run from −2.27 to −0.89 for S.", "The remaining notes are on the crystal's structure and ground state.", "Without a U, the gap in r²SCAN of a compound with moments on an open d shell can be several times too narrow."]}, "run_times": {"this_property": ["r²SCAN finite-difference Γ-point phonons with their ground state (16 atoms, 128 k-points, spin-polarised): 30 min on 16 vCPUs (AMD EPYC).", "r²SCAN single point with Berry-phase polarisation, 25 runs (16 atoms, 7×7×7 k-mesh, spin-polarised): 5.8 to 11 min each on 16 vCPUs, summing to 3.4 h.", "HSE06 single point (16 atoms, 30 k-points, spin-polarised): 63 s on 16 vCPUs (AMD EPYC).", "HSE06 DFPT permittivity and Born charges with their ground state (16 atoms, 30 k-points, spin-polarised): 38 min on 32 vCPUs (AMD EPYC).", "PBEsol+U single point, 4 runs (16 atoms, spin-polarised): from 10 s (25 k-points, light settings) to 37 s (30 k-points) on 4 vCPUs, summing to 75 s.", "PBEsol+U single point (16 atoms, 128 k-points, spin-polarised): 12 s on 16 vCPUs (AMD EPYC).", "PBEsol+U search for the lowest filling of the orbitals, 2 runs (16 atoms, 15 k-points, spin-polarised, light settings): 16 to 19 s each on 4 vCPUs.", "PBEsol+U single point with band energies, 2 runs (16 atoms, 128 k-points, spin-polarised): 28 s (bands at 21 k-points) and 45 s (bands at 142 k-points) on 16 vCPUs (AMD EPYC).", "PBEsol+U DFPT permittivity and Born charges with their ground state (16 atoms, 128 k-points, spin-polarised): 13 min on 32 vCPUs (AMD EPYC).", "Together these used 89 vCPU-hours."]}}